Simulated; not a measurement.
{"formula": "La2Pt3Ge", "space_group": "Pmm2", "property": "electric field gradients and quadrupole couplings", "method": {"name": "r²SCAN", "program": "dft", "known_error": "These runs use's own PAW data, which differ from the ground state's."}, "notes": ["The gradients are for atoms at rest. Vzz is the tensor's principal value of largest size. A coupling is the size of eQVzz/h, for the isotope's tabulated quadrupole moment Q (Stone, IAEA, INDC(NDS)-0833, 2021). A site's number counts its element's sites in the structure's order.", "Spin–orbit coupling is left out, which can move the gradients at and beside Pt. In our tests it moved some heavy elements' by next to nothing, and Bi's in Bi₂Se₃ by over half."], "caution": "Some of these results are doubtful; see the notes after them.", "values": {"sites": {"La1": {"Vzz_1e21_V_per_m2": -5.61, "asymmetry": 0.03, "isotope": "139La", "quadrupole_coupling_size_MHz": 27.9, "highest_NQR_line_MHz": 5.98}, "La2": {"Vzz_1e21_V_per_m2": -6.72, "asymmetry": 0.09, "isotope": "139La", "quadrupole_coupling_size_MHz": 33.5, "highest_NQR_line_MHz": 7.17}, "Pt1": {"Vzz_1e21_V_per_m2": 33.5, "asymmetry": 0.01, "Vzz_axis": "along a"}, "Pt2": {"Vzz_1e21_V_per_m2": 37.5, "asymmetry": 0.33, "Vzz_axis": "along a"}, "Pt3": {"Vzz_1e21_V_per_m2": 35.9, "asymmetry": 0.71, "Vzz_axis": "along a"}, "Ge": {"Vzz_1e21_V_per_m2": 11.7, "asymmetry": 0.1, "isotope": "73Ge", "quadrupole_coupling_size_MHz": 55.3, "highest_NQR_line_MHz": 9.21}}}, "structure": {"cell": {"a": 3.957, "b": 4.375, "c": 7.856}, "sites": [["La", "1a", 0, 0, 0], ["La", "1b", 0, 0.5, 0.477], ["Pt", "1c", 0.5, 0, 0.3286], ["Pt", "1c", 0.5, 0, 0.6704], ["Pt", "1d", 0.5, 0.5, 0.1248], ["Ge", "1d", 0.5, 0.5, 0.8103]], "relaxed_in": "r²SCAN", "starting_structure": "a calculated one from the Alexandria database"}, "ground_state": {"method": "r²SCAN", "program": "dft", "energy_above_hull_meV_per_atom": 29, "magnetic_order": "none"}, "notes_on_the_results": {"notes": ["By Löwdin's projections in the DFT code, Pt1's d orbitals hold 9.07 electrons, and dxy + dx²−y² − (dxz + dyz)/2 − dz² is −0.07, with z along the axis of Vzz; Pt2's d orbitals hold 9.03 electrons, and dxy + dx²−y² − (dxz + dyz)/2 − dz² is −0.11, with z along the axis of Vzz; Pt3's d orbitals hold 9.03 electrons, and dxy + dx²−y² − (dxz + dyz)/2 − dz² is −0.09, with z along the axis of Vzz. These counts move charge from anions to cations, so they compare only between sites with like neighbours, and to about 0.03 electron. A positive imbalance makes Vzz more positive, but uneven p orbitals, which aren't counted, often outweigh it.", "The gradient at Pt1, Pt2 and Pt3 is what is left of large parts that cancel.", "At La1, La2 and Ge, a coarser mesh of k-points may change the gradient by up to a quarter, or by 0.04 × 10²¹ V/m² where it is small.", "We haven't compared a gradient at Pt1, Pt2 and Pt3 with measurement, so the known error doesn't cover it."]}, "run_times": {"this_property": ["r²SCAN single point with electric field gradients (6 atoms, 2,940 k-points): 4.3 min on 4 vCPUs (Intel Xeon).", "r²SCAN single point with electric field gradients on a coarser k-mesh as a check (6 atoms, 1,280 k-points): 95 s on 4 vCPUs (Intel Xeon).", "r²SCAN single point (6 atoms, 630 k-points): 56 s on 4 vCPUs (AMD EPYC).", "Together these used 27 vCPU-minutes."]}}